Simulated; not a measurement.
{"material": "Hf₃Rh₅ on AlGaN₂(0001)", "family": "contacts to nitride semiconductors", "design": {"semiconductor": "AlGaN2", "face": "(0001)", "contact": "Hf3Rh5"}, "name": "Hf₃Rh₅ on AlGaN₂(0001)", "semiconductor": "AlGaN2", "semiconductor_face": "(0001)", "contact": "Hf3Rh5", "contact_structure": "relaxed from COD 1523697", "contact_space_group": "Pbam", "spin": "none, so any magnetic order is left out", "terminating_element": null, "segregated_element": null, "method": "Periodic cells of alternating semiconductor and contact, each with two interfaces and its own orientation of the contact, which takes the strain. The learned potential PET-MAD chose each cell's endings and arrangement. Our DFT code then relaxed all but the semiconductor's middle in r²SCAN (PAW, 480 eV). A barrier joins r²SCAN's Fermi level to the bulk's HSE06 band edges through the electrostatic potential in that middle, with spin–orbit coupling in the valence edge. It is the named face's, and the interface energy is the mean of that face's and the opposite one's. The interface energy is against the bulk semiconductor and the strained contact, whose strain energy is the learned potential's, at the chemical potentials given, which are in the middle of any range that is left free, and against the pure element for any added atoms. That with no reservoir has each cell at the potentials that favour it least, of those that the two crystals allow with the difference between the two mixed elements held as given. A relaxation has settled once its forces are under 0.12 eV/Å and the next step promises under 0.03 eV, or once they are under 0.35 eV/Å and two steps have gained under 0.03 eV.", "check_against_measurements": {"summary": "This method failed its comparison with measurements on such contacts. Against published electron barriers of 13 contacts on GaN and AlN, it was 1.16 eV off (root mean square), though studies of n-type and p-type layers differ by more than that among themselves. Within one study, the difference between two contacts was 1.00 eV off, which is worse than the 0.42 eV of predicting none. AlGaN₂, BN, most compounds and interface energies are unchecked. That comparison came before the search was made to favour stoichiometric faces, and a rerun of most of its cases was still worse than predicting none. The calculated gaps of GaN and AlN are 3.15 and 5.61 eV, against a measured 3.43 (Liu et al., MRS Proceedings) and 6.02 (Physical Review B 82, 075208, 2010). So these values are this method's, and aren't known to be a real contact's.", "properties": {}}, "notes": ["with one cell, the barrier is that of the arrangement found, and another search could give a different one", "across this face the ordered alloy is a stack of pure planes, and each face is tried with only three of its four endings, so which parent compound's layer the contact meets, and a surplus of up to a plane, needn't be a preference", "on this polar face the barrier is rough, as the potential's slope in the semiconductor's middle is followed in a straight line to the face", "every interface is clean and at 0 K; the search lets the outer 3 to 4 Å of each crystal mix, which for a reactive metal can take up most or all of the contact, as that may be only 11 Å thick", "the search is short and can miss the lowest arrangement, and the barriers have no image lowering or band bending", "the k-mesh is shifted to leave out the zone's centre, so states at a band's very edge aren't sampled; a negative barrier means that the Fermi level lies in the band, and its size is rough", "VASP supplied the band edges' small steps from the k-mesh to the true extrema, and the spin–orbit shift", "the two mixed elements' chemical potentials differ as the energies of formation of AlN and GaN do, or as nearly as the contact allows", "in choosing the cells, any more or less N than a stoichiometric face has was priced at whichever end of the semiconductor's range of chemical potentials favours it least", "AlGaN₂ is an ordered crystal, which stands for the alloy with equal parts", "the search could add or remove outer atoms, so the element that meets the contact needn't be the one that usually ends this face"], "electron_barrier_eV": 2.16, "hole_barrier_eV": 2.02, "hse06_band_gap_eV": 4.18, "interface_energy_J_per_m2": 1.53, "interface_energy_with_no_reservoir_J_per_m2": 1.96, "values_are": "means over the cells", "cells_without_a_result": 0, "barrier_standard_error_eV": 0.27, "barrier_standard_error_is": "from the 0.27 eV by which such a contact's cells usually scatter", "chemical_potentials_against_the_elements_eV": {"Al": -2.6, "Ga": -0.65, "N": -0.65, "Hf": -1.26, "Rh": -0.76}, "cells": [{"contact_face": "(010)", "contact_strains_percent": [-1.7, -2.3], "area_angstrom2": 68.5, "formula": "Al32Ga39Hf33N72Rh51", "electron_barrier_eV": 2.16, "hole_barrier_eV": 2.02, "interface_energy_J_per_m2": 1.53, "rough_electron_barrier_at_the_opposite_face_eV": 2.02, "k_mesh": [6, 2, 1], "largest_force_eV_per_angstrom": 0.109, "relaxation_settled": true, "thickest_mixed_layer_angstrom": 0.0, "contact_atoms": 84, "contact_atoms_over_3.6_angstrom_from_the_semiconductors": 69, "structure_from_the_learned_potential": {"lattice_angstrom": [[0.0, 5.448, 0.0], [-12.582, 0.0, 0.0], [2.615, 1.681, 43.006]], "species": ["Hf", "Hf", "Hf", "Rh", "Rh", "Rh", "Hf", "Hf", "Rh", "Rh", "Rh", "Hf", "Rh", "Rh", "Rh", "Hf", "Hf", "Hf", "N", "N", "N", "N", "N", "N", "N", "N", "Ga", "Ga", "Ga", "Ga", "Ga", "Ga", "Ga", "Ga", "N", "N", "N", "N", "N", "N", "N", "N", "Al", "Al", "Al", "Al", "Al", "Al", "Al", "Al", "N", "N", "N", "N", "N", "N", "N", "N", "Ga", "Ga", "Ga", "Ga", "Ga", "Ga", "Ga", "Ga", "N", "N", "N", "N", "N", "N", "N", "N", "Al", "Al", "Al", "Al", "Al", "Al", "Al", "Al", "N", "N", "N", "N", "N", "N", "N", "N", "Ga", "Ga", "Ga", "Ga", "Ga", "Ga", "Ga", "Ga", "N", "N", "N", "N", "N", "N", "N", "N", "Al", "Al", "Al", "Al", "Al", "Al", "Al", "Al", "N", "N", "N", "N", "N", "N", "N", "N", "Ga", "Ga", "Ga", "Ga", "Ga", "Ga", "Ga", "Ga", "Al", "Al", "N", "N", "N", "N", "N", "N", "N", "N", "Al", "Al", "Al", "Al", "Al", "Al", "Ga", "N", "N", "N", "N", "Ga", "N", "N", "Ga", "Ga", "N", "Ga", "Ga", "N", "Ga", "Hf", "Hf", "Rh", "Hf", "Rh", "Rh", "Rh", "Rh", "Rh", "Hf", "Hf", "Hf", "Rh", "Rh", "Rh", "Rh", "Rh", "Rh", "Hf", "Hf", "Hf", "Rh", "Rh", "Rh", "Hf", "Hf", "Hf", "Rh", "Rh", "Rh", "Rh", "Rh", "Rh", "Hf", "Hf", "Hf", "Rh", "Rh", "Rh", "Rh", "Rh", "Rh", "Hf", "Hf", "Hf", "Rh", "Rh", "Rh", "Hf", "Hf", "Hf", "Rh", "Rh", "Rh", "Rh", "Rh", "Rh", "Hf", "Hf", "Hf", "Rh", "Rh", "Rh", "Rh", "Rh", "Rh"], "cartesian_positions_angstrom": [[-12.586, 1.149, -15.62], [-4.291, 1.159, -15.47], [-8.302, 1.156, -15.468], [-0.002, 3.714, -15.264], [-4.383, 3.9, -15.06], [-8.214, 3.896, -15.064], [-10.546, 4.632, -14.084], [-2.045, 4.622, -14.09], [-2.076, 1.964, -14.022], [-10.516, 1.972, -14.022], [-6.299, 2.387, -13.891], [-6.286, 5.352, -12.785], [-12.589, 0.103, -12.789], [-3.72, 0.066, -12.524], [-8.854, 0.065, -12.534], [-8.427, 2.79, -12.484], [-4.166, 2.778, -12.486], [-12.588, 2.818, -12.169], [-6.291, 0.004, -10.617], [-1.476, 2.71, -10.578], [-11.11, 2.709, -10.582], [-0.001, -0.013, -10.561], [-3.156, 0.007, -10.487], [-9.426, 0.008, -10.493], [-4.674, 2.728, -10.465], [-7.909, 2.729, -10.465], [-1.573, 4.538, -9.914], [-11.008, 4.538, -9.918], [-6.292, 1.816, -9.896], [-4.725, 4.571, -9.845], [-7.858, 4.572, -9.846], [-3.059, 1.806, -9.841], [-9.525, 1.806, -9.843], [-0.001, 1.71, -9.7], [-6.291, 1.812, -7.935], [-1.57, 4.535, -7.921], [-11.011, 4.534, -7.924], [-3.124, 1.822, -7.899], [-4.726, 4.55, -7.898], [-7.856, 4.55, -7.899], [-9.458, 1.821, -7.901], [0.0, 1.799, -7.817], [-4.719, 2.725, -7.339], [-7.863, 2.725, -7.34], [-9.443, 5.446, -7.324], [-3.14, 5.446, -7.323], [-6.291, 0.008, -7.31], [0.0, 5.414, -7.292], [-1.579, 2.737, -7.291], [-11.003, 2.737, -7.292], [-9.439, 0.0, -5.436], [-11.008, 2.728, -5.416], [-6.292, 5.452, -5.428], [-7.863, 2.724, -5.447], [-3.145, 5.448, -5.435], [-4.721, 2.724, -5.446], [-0.001, -0.009, -5.416], [-1.576, 2.728, -5.416], [-11.005, 4.542, -4.746], [-12.582, 1.815, -4.753], [-7.864, 4.539, -4.761], [-9.431, 1.816, -4.757], [-4.719, 4.539, -4.761], [-6.292, 1.82, -4.758], [-1.578, 4.542, -4.746], [-3.152, 1.816, -4.757], [-11.009, 4.54, -2.798], [-12.582, 1.816, -2.798], [-7.864, 4.54, -2.798], [-9.436, 1.816, -2.798], [-4.718, 4.54, -2.798], [-6.291, 1.816, -2.798], [-1.573, 4.54, -2.798], [-3.145, 1.816, -2.798], [-9.436, 0.0, -2.226], [-11.009, 2.724, -2.226], [-6.291, 5.448, -2.226], [-7.864, 2.724, -2.226], [-3.145, 5.448, -2.226], [-4.718, 2.724, -2.226], [0.0, 0.0, -2.226], [-1.573, 2.724, -2.226], [-9.436, 0.0, -0.334], [-11.009, 2.724, -0.334], [-6.291, 5.448, -0.334], [-7.864, 2.724, -0.334], [-3.145, 5.448, -0.334], [-4.718, 2.724, -0.334], [0.0, 0.0, -0.334], [-1.573, 2.724, -0.334], [-11.009, 4.54, 0.334], [-12.582, 1.816, 0.334], [-7.864, 4.54, 0.334], [-9.436, 1.816, 0.334], [-4.718, 4.54, 0.334], [-6.291, 1.816, 0.334], [-1.573, 4.54, 0.334], [-3.145, 1.816, 0.334], [-11.009, 4.54, 2.3], [-12.582, 1.816, 2.3], [-7.864, 4.54, 2.3], [-9.436, 1.816, 2.3], [-4.718, 4.54, 2.3], [-6.291, 1.816, 2.3], [-1.573, 4.54, 2.3], [-3.145, 1.816, 2.3], [-9.436, 0.0, 2.872], [-11.009, 2.724, 2.872], [-6.291, 5.448, 2.872], [-7.864, 2.724, 2.872], [-3.145, 5.448, 2.872], [-4.718, 2.724, 2.872], [0.0, 0.0, 2.872], [-1.573, 2.724, 2.872], [-9.432, 0.005, 4.774], [-11.006, 2.722, 4.767], [-6.292, 5.454, 4.774], [-7.863, 2.727, 4.779], [-3.156, 5.45, 4.772], [-4.722, 2.725, 4.769], [0.003, 0.002, 4.77], [-1.577, 2.713, 4.763], [-11.002, 4.536, 5.415], [-12.58, 1.823, 5.42], [-7.859, 4.546, 5.435], [-9.436, 1.821, 5.435], [-4.728, 4.535, 5.433], [-6.287, 1.82, 5.439], [-1.578, 4.532, 5.392], [-3.154, 1.821, 5.431], [-11.012, 2.734, 7.982], [-4.724, 2.727, 8.018], [-1.578, 4.519, 7.342], [-4.728, 4.531, 7.409], [-11.002, 4.533, 7.383], [-6.283, 1.825, 7.416], [-9.439, 1.826, 7.421], [-7.856, 4.552, 7.411], [-12.576, 1.824, 7.395], [-3.154, 1.82, 7.411], [-12.597, 5.433, 7.875], [-1.574, 2.726, 7.953], [-3.134, 5.431, 7.901], [-6.283, 5.466, 7.986], [-7.852, 2.734, 7.967], [-9.439, -0.001, 7.952], [-12.631, 1.713, 10.506], [-12.646, 5.4, 9.738], [-3.094, 5.397, 9.779], [-6.258, 5.489, 9.89], [-7.84, 2.746, 9.865], [-3.117, 1.728, 10.507], [-1.574, 2.702, 9.881], [-9.463, -0.016, 9.855], [-7.816, 4.544, 10.589], [-1.569, 4.505, 10.593], [-4.709, 2.732, 9.976], [-4.691, 4.605, 10.557], [-6.294, 1.815, 10.77], [-11.038, 2.751, 9.942], [-11.08, 4.619, 10.566], [-9.381, 1.811, 10.817], [0.919, 3.007, 13.064], [-7.864, 5.68, 12.74], [-4.211, 2.924, 13.012], [0.409, 5.774, 12.629], [-3.522, 5.715, 12.619], [-6.65, 2.847, 13.216], [-1.626, 2.705, 13.64], [-9.232, 2.908, 13.381], [-5.73, 5.617, 14.038], [-1.572, 5.474, 14.217], [-10.009, 5.653, 14.07], [0.491, 4.265, 15.285], [-3.661, 4.227, 15.225], [-7.858, 4.288, 15.253], [-7.873, 1.51, 15.295], [0.471, 1.506, 15.324], [-3.651, 1.466, 15.286], [-9.97, 2.896, 16.25], [-1.602, 2.864, 16.388], [-5.767, 2.88, 16.191], [-9.993, 5.508, 16.794], [-1.584, 5.486, 16.898], [-5.746, 5.492, 16.763], [0.528, 6.51, 18.053], [-3.704, 6.502, 18.033], [-7.861, 6.501, 17.971], [0.532, 3.758, 18.021], [-3.71, 3.754, 18.002], [-7.864, 3.766, 17.961], [-9.94, 2.027, 19.2], [-1.595, 2.025, 19.228], [-5.796, 2.03, 19.201], [-9.945, 4.627, 19.615], [-1.59, 4.626, 19.639], [-5.79, 4.628, 19.617], [0.519, 5.967, 20.713], [-3.692, 5.982, 20.72], [-7.87, 5.987, 20.707], [0.512, 3.245, 20.847], [-3.686, 3.26, 20.847], [-7.866, 3.259, 20.829], [-9.965, 1.906, 21.909], [-1.597, 1.903, 21.929], [-5.768, 1.906, 21.919], [-9.968, 4.741, 22.335], [-1.601, 4.75, 22.348], [-5.763, 4.752, 22.338], [0.492, 3.768, 23.538], [-3.684, 3.765, 23.569], [-7.849, 3.766, 23.536], [0.498, 6.492, 23.54], [-3.684, 6.494, 23.571], [-7.857, 6.489, 23.54], [-9.97, 2.785, 24.7], [-1.594, 2.779, 24.779], [-5.77, 2.776, 24.782], [-9.97, 5.618, 25.106], [-1.599, 5.614, 25.212], [-5.765, 5.613, 25.213], [0.472, 4.274, 26.222], [-3.682, 4.246, 26.306], [-7.835, 4.271, 26.222], [0.488, 1.571, 26.361], [-3.682, 1.508, 26.391], [-7.854, 1.568, 26.361]]}, "structure_relaxed_in_r2scan": {"lattice_angstrom": [[0.0, 5.448, 0.0], [-12.582, 0.0, 0.0], [2.616, 1.651, 43.005]], "species": ["Hf", "Hf", "Hf", "Rh", "Rh", "Rh", "Hf", "Hf", "Rh", "Rh", "Rh", "Hf", "Rh", "Rh", "Rh", "Hf", "Hf", "Hf", "N", "N", "N", "N", "N", "N", "N", "N", "Ga", "Ga", "Ga", "Ga", "Ga", "Ga", "Ga", "Ga", "N", "N", "N", "N", "N", "N", "N", "N", "Al", "Al", "Al", "Al", "Al", "Al", "Al", "Al", "N", "N", "N", "N", "N", "N", "N", "N", "Ga", "Ga", "Ga", "Ga", "Ga", "Ga", "Ga", "Ga", "N", "N", "N", "N", "N", "N", "N", "N", "Al", "Al", "Al", "Al", "Al", "Al", "Al", "Al", "N", "N", "N", "N", "N", "N", "N", "N", "Ga", "Ga", "Ga", "Ga", "Ga", "Ga", "Ga", "Ga", "N", "N", "N", "N", "N", "N", "N", "N", "Al", "Al", "Al", "Al", "Al", "Al", "Al", "Al", "N", "N", "N", "N", "N", "N", "N", "N", "Ga", "Ga", "Ga", "Ga", "Ga", "Ga", "Ga", "Ga", "Al", "Al", "N", "N", "N", "N", "N", "N", "N", "N", "Al", "Al", "Al", "Al", "Al", "Al", "Ga", "N", "N", "N", "N", "Ga", "N", "N", "Ga", "Ga", "N", "Ga", "Ga", "N", "Ga", "Hf", "Hf", "Rh", "Hf", "Rh", "Rh", "Rh", "Rh", "Rh", "Hf", "Hf", "Hf", "Rh", "Rh", "Rh", "Rh", "Rh", "Rh", "Hf", "Hf", "Hf", "Rh", "Rh", "Rh", "Hf", "Hf", "Hf", "Rh", "Rh", "Rh", "Rh", "Rh", "Rh", "Hf", "Hf", "Hf", "Rh", "Rh", "Rh", "Rh", "Rh", "Rh", "Hf", "Hf", "Hf", "Rh", "Rh", "Rh", "Hf", "Hf", "Hf", "Rh", "Rh", "Rh", "Rh", "Rh", "Rh", "Hf", "Hf", "Hf", "Rh", "Rh", "Rh", "Rh", "Rh", "Rh"], "cartesian_positions_angstrom": [[-12.586, 1.188, -15.616], [-4.301, 1.19, -15.469], [-8.287, 1.19, -15.468], [0.001, 3.751, -15.236], [-4.36, 3.918, -15.06], [-8.235, 3.918, -15.061], [-10.556, 4.721, -14.064], [-2.035, 4.709, -14.076], [-2.086, 2.037, -14.052], [-10.5, 2.045, -14.057], [-6.296, 2.405, -13.87], [-6.289, 5.355, -12.811], [-12.59, 0.136, -12.721], [-3.746, 0.078, -12.532], [-8.832, 0.084, -12.533], [-8.412, 2.807, -12.474], [-4.176, 2.801, -12.476], [-12.584, 2.802, -12.228], [-6.291, -0.008, -10.62], [-1.462, 2.708, -10.564], [-11.12, 2.708, -10.566], [-0.0, -0.001, -10.52], [-3.16, 0.001, -10.475], [-9.422, 0.001, -10.476], [-4.66, 2.724, -10.454], [-7.922, 2.725, -10.454], [-1.571, 4.533, -9.918], [-11.011, 4.533, -9.919], [-6.292, 1.806, -9.919], [-4.726, 4.57, -9.85], [-7.856, 4.571, -9.849], [-3.046, 1.798, -9.85], [-9.536, 1.798, -9.85], [0.0, 1.726, -9.703], [-6.291, 1.806, -7.93], [-1.572, 4.532, -7.905], [-11.01, 4.532, -7.905], [-3.124, 1.819, -7.889], [-4.729, 4.545, -7.884], [-7.853, 4.545, -7.884], [-9.458, 1.819, -7.889], [-0.0, 1.801, -7.805], [-4.72, 2.72, -7.346], [-7.862, 2.72, -7.345], [-9.442, 5.443, -7.328], [-3.14, 5.443, -7.328], [-6.291, 0.005, -7.311], [-0.0, 5.415, -7.298], [-1.579, 2.735, -7.293], [-11.003, 2.735, -7.293], [-9.436, -0.002, -5.428], [-11.006, 2.725, -5.406], [-6.291, 5.451, -5.419], [-7.862, 2.72, -5.439], [-3.145, 5.446, -5.428], [-4.72, 2.72, -5.439], [-0.0, -0.01, -5.408], [-1.576, 2.725, -5.406], [-11.004, 4.54, -4.753], [-12.582, 1.812, -4.759], [-7.864, 4.536, -4.767], [-9.43, 1.813, -4.763], [-4.718, 4.536, -4.767], [-6.291, 1.818, -4.764], [-1.577, 4.54, -4.753], [-3.152, 1.813, -4.763], [-11.009, 4.54, -2.798], [-12.582, 1.816, -2.798], [-7.864, 4.54, -2.798], [-9.436, 1.816, -2.798], [-4.718, 4.54, -2.798], [-6.291, 1.816, -2.798], [-1.573, 4.54, -2.798], [-3.145, 1.816, -2.798], [-9.436, 0.0, -2.226], [-11.009, 2.724, -2.226], [-6.291, 5.448, -2.226], [-7.864, 2.724, -2.226], [-3.145, 5.448, -2.226], [-4.718, 2.724, -2.226], [0.0, 0.0, -2.226], [-1.573, 2.724, -2.226], [-9.436, 0.0, -0.334], [-11.009, 2.724, -0.334], [-6.291, 5.448, -0.334], [-7.864, 2.724, -0.334], [-3.145, 5.448, -0.334], [-4.718, 2.724, -0.334], [0.0, 0.0, -0.334], [-1.573, 2.724, -0.334], [-11.009, 4.54, 0.334], [-12.582, 1.816, 0.334], [-7.864, 4.54, 0.334], [-9.436, 1.816, 0.334], [-4.718, 4.54, 0.334], [-6.291, 1.816, 0.334], [-1.573, 4.54, 0.334], [-3.145, 1.816, 0.334], [-11.009, 4.54, 2.3], [-12.582, 1.816, 2.3], [-7.864, 4.54, 2.3], [-9.436, 1.816, 2.3], [-4.718, 4.54, 2.3], [-6.291, 1.816, 2.3], [-1.573, 4.54, 2.3], [-3.145, 1.816, 2.3], [-9.436, 0.0, 2.872], [-11.009, 2.724, 2.872], [-6.291, 5.448, 2.872], [-7.864, 2.724, 2.872], [-3.145, 5.448, 2.872], [-4.718, 2.724, 2.872], [0.0, 0.0, 2.872], [-1.573, 2.724, 2.872], [-9.429, 0.005, 4.767], [-11.004, 2.721, 4.758], [-6.292, 5.455, 4.768], [-7.86, 2.728, 4.773], [-3.156, 5.45, 4.765], [-4.723, 2.724, 4.76], [0.005, 0.001, 4.76], [-1.576, 2.71, 4.75], [-10.999, 4.536, 5.415], [-12.579, 1.823, 5.42], [-7.858, 4.544, 5.444], [-9.433, 1.821, 5.439], [-4.73, 4.532, 5.435], [-6.286, 1.82, 5.449], [-1.577, 4.527, 5.39], [-3.155, 1.824, 5.433], [-11.014, 2.735, 7.983], [-4.722, 2.732, 8.041], [-1.576, 4.51, 7.322], [-4.731, 4.53, 7.393], [-11.0, 4.534, 7.367], [-6.283, 1.827, 7.415], [-9.436, 1.826, 7.408], [-7.856, 4.552, 7.409], [-12.578, 1.823, 7.378], [-3.158, 1.824, 7.396], [-12.598, 5.431, 7.874], [-1.575, 2.717, 7.972], [-3.133, 5.431, 7.888], [-6.28, 5.465, 8.003], [-7.852, 2.734, 7.985], [-9.442, -0.002, 7.963], [-12.613, 1.699, 10.54], [-12.644, 5.398, 9.713], [-3.085, 5.394, 9.729], [-6.254, 5.488, 9.892], [-7.852, 2.741, 9.877], [-3.128, 1.696, 10.544], [-1.573, 2.683, 9.893], [-9.467, -0.015, 9.85], [-7.815, 4.55, 10.606], [-1.574, 4.507, 10.546], [-4.716, 2.739, 9.987], [-4.659, 4.628, 10.59], [-6.299, 1.812, 10.796], [-11.025, 2.746, 9.91], [-11.099, 4.615, 10.599], [-9.402, 1.805, 10.804], [0.92, 2.988, 13.106], [-7.884, 5.645, 12.774], [-4.217, 2.922, 12.996], [0.436, 5.785, 12.651], [-3.546, 5.737, 12.661], [-6.628, 2.801, 13.258], [-1.633, 2.648, 13.715], [-9.249, 2.865, 13.408], [-5.725, 5.608, 14.06], [-1.566, 5.442, 14.199], [-10.025, 5.618, 14.108], [0.491, 4.268, 15.332], [-3.659, 4.228, 15.264], [-7.858, 4.254, 15.263], [-7.877, 1.474, 15.323], [0.48, 1.49, 15.371], [-3.648, 1.453, 15.332], [-9.971, 2.871, 16.311], [-1.595, 2.848, 16.422], [-5.762, 2.857, 16.247], [-9.99, 5.49, 16.833], [-1.587, 5.477, 16.916], [-5.742, 5.478, 16.793], [0.53, 6.524, 18.096], [-3.705, 6.524, 18.073], [-7.858, 6.5, 18.002], [0.528, 3.766, 18.045], [-3.702, 3.77, 18.023], [-7.86, 3.772, 17.974], [-9.931, 2.051, 19.22], [-1.592, 2.054, 19.247], [-5.801, 2.049, 19.222], [-9.951, 4.653, 19.638], [-1.589, 4.651, 19.661], [-5.786, 4.65, 19.636], [0.521, 5.987, 20.729], [-3.686, 5.989, 20.727], [-7.868, 6.005, 20.715], [0.516, 3.263, 20.867], [-3.685, 3.265, 20.874], [-7.866, 3.274, 20.843], [-9.962, 1.931, 21.934], [-1.587, 1.931, 21.952], [-5.776, 1.932, 21.939], [-9.964, 4.769, 22.35], [-1.592, 4.777, 22.364], [-5.769, 4.777, 22.351], [0.497, 3.773, 23.553], [-3.683, 3.785, 23.568], [-7.849, 3.771, 23.548], [0.499, 6.496, 23.569], [-3.682, 6.51, 23.564], [-7.852, 6.492, 23.574], [-9.966, 2.773, 24.712], [-1.601, 2.774, 24.776], [-5.758, 2.771, 24.776], [-9.97, 5.621, 25.117], [-1.609, 5.614, 25.209], [-5.748, 5.614, 25.211], [0.489, 4.299, 26.194], [-3.678, 4.246, 26.302], [-7.846, 4.299, 26.188], [0.481, 1.584, 26.391], [-3.679, 1.499, 26.412], [-7.838, 1.585, 26.396]]}}], "notes_on_the_results": {"notes": ["the search could add or remove atoms at the chemical potentials given, as if from a reservoir, and the interface energy includes what that gained; had the two crystals been their only source, with pure elements left over or the alloy's proportions shifted, the same cells would give 1.96 J/m², or less if those elements reacted in turn"]}, "run_times": ["structure search with the learned potential PET-MAD (227 atoms): 1,072 s on 16 vCPUs (AMD EPYC).", "r²SCAN relaxation in our DFT code (227 atoms): 1,059 s on 16 vCPUs (AMD EPYC).", "r²SCAN single point in our DFT code (227 atoms): 931 s on 60 vCPUs (Intel Xeon)."]}